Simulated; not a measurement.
{"formula": "Ca2Cu5Au12", "space_group": "R-3m", "property": "electric field gradients and quadrupole couplings", "method": {"name": "r²SCAN", "program": "dft", "known_error": "These runs use's own PAW data, which differ from the ground state's."}, "notes": ["The gradients are for atoms at rest. Vzz is the tensor's principal value of largest size. A coupling is the size of eQVzz/h, for the isotope's tabulated quadrupole moment Q (Stone, IAEA, INDC(NDS)-0833, 2021). A site's number counts its element's sites in the structure's order.", "Spin–orbit coupling is left out, which can move the gradients at and beside Au. In our tests it moved some heavy elements' by next to nothing, and Bi's in Bi₂Se₃ by over half.", "At Ca, Cu1 and Cu2, a coarser mesh of k-points may change the gradient by up to a quarter, or by 0.04 × 10²¹ V/m² where it is small."], "caution": "Some of these results are doubtful; see the notes after them.", "structure": {"cell": {"a": 9.215, "c": 13.81}, "sites": [["Ca", "6c", 0, 0, 0.3406], ["Cu", "6c", 0, 0, 0.0922], ["Cu", "9d", 0.5, 0, 0.5], ["Au", "18f", 0.3039, 0, 0], ["Au", "18h", 0.1554, 0.8446, 0.1797]], "relaxed_in": "r²SCAN", "starting_structure": "a calculated one from the Alexandria database"}, "values": {"sites": {"Ca": {"Vzz_1e21_V_per_m2": 2.06, "asymmetry": 0.0, "isotope": "43Ca", "quadrupole_coupling_size_MHz": 2.03, "highest_NQR_line_MHz": 0.436}, "Cu1": {"Vzz_1e21_V_per_m2": 1.71, "asymmetry": 0.0, "isotope": "63Cu", "quadrupole_coupling_size_MHz": 9.12, "highest_NQR_line_MHz": 4.56}, "Cu2": {"Vzz_1e21_V_per_m2": -3.32, "asymmetry": 0.62, "isotope": "63Cu", "quadrupole_coupling_size_MHz": 17.7, "highest_NQR_line_MHz": 9.37}, "Au1": {"Vzz_1e21_V_per_m2": -16.3, "asymmetry": 0.11, "Vzz_axis": "along c", "isotope": "197Au", "quadrupole_coupling_size_MHz": 216, "highest_NQR_line_MHz": 108}, "Au2": {"Vzz_1e21_V_per_m2": 21.5, "asymmetry": 0.84, "Vzz_axis": "at 65° to its shortest bond (to Cu)", "isotope": "197Au", "quadrupole_coupling_size_MHz": 284, "highest_NQR_line_MHz": 158}}}, "ground_state": {"method": "r²SCAN", "program": "dft", "energy_above_hull_meV_per_atom": 44, "magnetic_order": "none"}, "notes_on_the_results": {"notes": ["By Löwdin's projections in the DFT code, Au1's d orbitals hold 9.76 electrons, and dxy + dx²−y² − (dxz + dyz)/2 − dz² is +0.02, with z along the axis of Vzz; Au2's d orbitals hold 9.74 electrons, and dxy + dx²−y² − (dxz + dyz)/2 − dz² is −0.03, with z along the axis of Vzz. These counts move charge from anions to cations, so they compare only between sites with like neighbours, and to about 0.03 electron. A positive imbalance makes Vzz more positive, but uneven p orbitals, which aren't counted, often outweigh it.", "The gradient at Au1 and Au2 is less sure than the known error says. Those of linear gold(I) were 11 to 38% too small, and those of square-planar gold(III) up to 1.9 mm/s off, most of all where the measured one is near zero.", "Where the asymmetry is near 1, Vzz's sign and axis say little."]}, "run_times": {"this_property": ["r²SCAN single point with electric field gradients (19 atoms, 9×9×9 k-mesh): 3.7 min on 4 vCPUs (Intel Xeon).", "r²SCAN single point with electric field gradients on a coarser k-mesh as a check (19 atoms, 7×7×7 k-mesh): 84 s on 4 vCPUs (Intel Xeon).", "r²SCAN single point (19 atoms, 7×7×7 k-mesh): 57 s on 16 vCPUs (Intel Xeon).", "Together these used 36 vCPU-minutes."]}}